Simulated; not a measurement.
{"formula": "CuIn2AsTe2", "space_group": "I-4m2", "property": "second-order optical susceptibility", "method": {"name": "r²SCAN perturbation theory to third order, for the electrons at low frequency with the ions held, on the structure from r²SCAN+rVV10", "program": "The DFT code, with our own scripts for the figures over directions", "known_error": "The error of these figures isn't known, since our tests against measurement counted no such run."}, "notes": ["The response has local fields but no excitons, and keeps r²SCAN's own gap, which is about 0.1 eV on its k-mesh, though a mesh can miss the band edges.", "The remaining notes are on the crystal's structure and ground state.", "r²SCAN+rVV10 puts Cu's and Ag's filled d levels too high, so such a compound's gap is typically 0.6 to 1.1 eV too narrow, and can close.", "With spin–orbit coupling a gap in r²SCAN+rVV10 is usually too narrow, so it needn't be nearer the real one than the gap without."], "caution": "Some of these results are doubtful; see the notes after them.", "values": {"powder_d_pm_per_V": null, "largest_d_with_pump_and_harmonic_polarised_alike_pm_per_V": null}, "structure": {"cell": {"a": 4.356, "c": 18.505}, "sites": [["Cu", "2a", 0, 0, 0], ["In", "4e", 0, 0, 0.3309], ["As", "2c", 0, 0.5, 0.25], ["Te", "4f", 0, 0.5, 0.5735]], "relaxed_in": "r²SCAN+rVV10", "starting_structure": "a calculated one, made by putting other elements into a structure from the Materials Project or the Crystallography Open Database and relaxing it with the learned potential PET-OMat"}, "ground_state": {"method": "r²SCAN+rVV10", "program": "dft", "energy_above_hull_meV_per_atom": 2, "magnetic_order": "none"}, "notes_on_the_results": {"notes": ["This run failed a check, so its figures are only in these notes, as calculated, and aren't given as values. In r²SCAN+rVV10 the gap is only 0.13 eV, which is too small for us to rely on a response of third order. In r²SCAN+rVV10 the least direct gap is only 0.13 eV, which is too small for us to rely on a response of third order.", "d = χ⁽²⁾/2 in pm/V, with x, y and z along a, b and c: d₃₁ = +813, and symmetry gives the rest.", "Kurtz and Perry's root mean square over orientations, as for a powder, is 687 pm/V. With the pump and its harmonic polarised alike, d reaches 938 pm/V, at θ = 55° from z and φ = 0° from x.", "The electrons' refractive index at low frequency is 3.686 for light polarised across c and 3.756 along it. Miller's ratio, the powder's d over the cube of the mean susceptibility of 12.8, is 0.331 pm/V.", "The k-points, the basis and the real-space grids leave an error of up to about 10% of the largest entry of χ⁽²⁾. That is the program's own bound, whose part from the k-points was 2 to 25 times the true error in our tests. Where copper's 3d shell is filled, it lies too high in r²SCAN, which tends to make the gap far too narrow, so the electrons' response may be several times too large.", "Spin–orbit coupling, which this response leaves out, closes the crystal's calculated gap, and if it closes the real one these values don't hold."]}, "run_times": {"this_property": ["r²SCAN DFPT Raman tensors and χ⁽²⁾ with their ground state (6 atoms, 64 k-points, 2,880-point k-mesh for the field's response in a reduced basis): 4.6 h on 32 vCPUs (AMD EPYC)."]}}